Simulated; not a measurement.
{"series": "F going under Ir(211)", "what_changes": "the coverage", "about": "These values are gathered from the members' own records, and the series may have further members that aren't given here. A pair of members is compared in the methods that have both. The methods disagree on it if two put it in opposite orders, each by more than any stated margin, and it's otherwise too close to tell if one is within that margin. Signs are counted likewise. A percentage is null where the mean size is within the margin. Agreement between methods doesn't show that they're right.", "quantities": [{"quantity": "the shallow state's energy over that on the face, in eV", "methods_and_checks": ["Plane-wave PAW DFT in VASP 6.6.1, with its usual datasets at 450 eV. rev-vdW-DF2 made the structures, from the proposals of the learned potential PET-MAD. RPBE, BEEF-vdW and r²SCAN+rVV10 are single points on those, with all lengths scaled to each one's own lattice. The face is an ideal one, in a small cell with no other defect, and energies are electronic unless they say otherwise. The shallow zone is the first 2 to 3 Å under the face, and the deep one the next as many. The values are for one atom going under, while any others stay on the face. Our check against measurements, mostly quoted ones, had only lone atoms in pure metals, with no halogen and only two on a lattice site. It added the interstitials' zero-point energies. For the deepest H's energy against the enthalpy of solution in the bulk, in 14 cases (H), rev-vdW-DF2 was off by a mean 0.11 eV (24% of their mean size), and by 21% in the changes between them, which met our mark. The first figure is 42% in RPBE, 52% in BEEF-vdW and 23% in r²SCAN+rVV10. For the face's state against the deepest, beside the enthalpy of segregation, in 15 cases (C, S, Si and H), rev-vdW-DF2 was off by a mean 0.29 eV (23% of their mean size), and by 56% in the changes between them, which missed our mark. The first figure is 25% in RPBE, 25% in BEEF-vdW and 30% in r²SCAN+rVV10. Those on a lattice site were off by 0.70 eV (50%) and 0.75 eV (79%), against measurements that we had marked beforehand as weak. For the barriers against measured ones, most of which are of diffusion in the bulk and were set beside the inner hop's, in 15 cases (C, H, N and O), rev-vdW-DF2 was off by a mean 0.24 eV (18% of their mean size), and by 34% in the changes between them, which missed our mark. The first figure is 17% in RPBE, 19% in BEEF-vdW and 19% in r²SCAN+rVV10."], "members": [{"member": "5.5 on each nm²", "note": "The shallow state has one of the film's atoms 1.5 Å off its site, so its energy includes that rearrangement. The shallow state isn't the lowest that was found. A structure with one of the film's atoms moved by over 1.5 Å lies 0.78 eV lower, in rev-vdW-DF2 on the structures' mesh, and such structures weren't sought for themselves. The deep state isn't the lowest that was found. A structure with one of the film's atoms moved by over 1.5 Å lies 2.08 eV lower, in rev-vdW-DF2 on the structures' mesh, and such structures weren't sought for themselves.", "rev-vdW-DF2": 4.81, "RPBE": 4.93, "BEEF-vdW": 4.66, "r²SCAN+rVV10": 4.88}, {"member": "9.6 on each nm²", "note": "The shallow state isn't the lowest that was found. A structure with one of the film's atoms moved by over 1.5 Å lies 1.45 eV lower, in rev-vdW-DF2 on the structures' mesh, and such structures weren't sought for themselves. The top before the deep state has a minimum on its outer side that lies 0.21 eV under that side's state, so the barrier from there is that much higher.", "rev-vdW-DF2": 5.22, "RPBE": 5.27, "BEEF-vdW": 5.16, "r²SCAN+rVV10": 5.25}], "agreement": {"margin": 0.05, "all methods": {"on_each_member's_sign": {"agree": 2, "disagree": 0}, "on_each_pair's_order": {"agree": 1, "disagree": 0}}, "RPBE against rev-vdW-DF2": {"on_each_member's_sign": {"agree": 2, "disagree": 0}, "on_each_pair's_order": {"agree": 1, "disagree": 0}, "mean_difference": 0.085, "mean_absolute_difference_as_percent_of_the_mean_size": 1.7, "mean_absolute_difference_in_changes_between_members_as_percent_of_their_mean_size": 17.1}, "BEEF-vdW against rev-vdW-DF2": {"on_each_member's_sign": {"agree": 2, "disagree": 0}, "on_each_pair's_order": {"agree": 1, "disagree": 0}, "mean_difference": -0.105, "mean_absolute_difference_as_percent_of_the_mean_size": 2.1, "mean_absolute_difference_in_changes_between_members_as_percent_of_their_mean_size": 22.0}, "r²SCAN+rVV10 against rev-vdW-DF2": {"on_each_member's_sign": {"agree": 2, "disagree": 0}, "on_each_pair's_order": {"agree": 1, "disagree": 0}, "mean_difference": 0.05, "mean_absolute_difference_as_percent_of_the_mean_size": 1.0, "mean_absolute_difference_in_changes_between_members_as_percent_of_their_mean_size": 9.8}}}, {"quantity": "the deep state's energy over that on the face, in eV", "methods_and_checks": ["Plane-wave PAW DFT in VASP 6.6.1, with its usual datasets at 450 eV. rev-vdW-DF2 made the structures, from the proposals of the learned potential PET-MAD. RPBE, BEEF-vdW and r²SCAN+rVV10 are single points on those, with all lengths scaled to each one's own lattice. The face is an ideal one, in a small cell with no other defect, and energies are electronic unless they say otherwise. The shallow zone is the first 2 to 3 Å under the face, and the deep one the next as many. The values are for one atom going under, while any others stay on the face. Our check against measurements, mostly quoted ones, had only lone atoms in pure metals, with no halogen and only two on a lattice site. It added the interstitials' zero-point energies. For the deepest H's energy against the enthalpy of solution in the bulk, in 14 cases (H), rev-vdW-DF2 was off by a mean 0.11 eV (24% of their mean size), and by 21% in the changes between them, which met our mark. The first figure is 42% in RPBE, 52% in BEEF-vdW and 23% in r²SCAN+rVV10. For the face's state against the deepest, beside the enthalpy of segregation, in 15 cases (C, S, Si and H), rev-vdW-DF2 was off by a mean 0.29 eV (23% of their mean size), and by 56% in the changes between them, which missed our mark. The first figure is 25% in RPBE, 25% in BEEF-vdW and 30% in r²SCAN+rVV10. Those on a lattice site were off by 0.70 eV (50%) and 0.75 eV (79%), against measurements that we had marked beforehand as weak. For the barriers against measured ones, most of which are of diffusion in the bulk and were set beside the inner hop's, in 15 cases (C, H, N and O), rev-vdW-DF2 was off by a mean 0.24 eV (18% of their mean size), and by 34% in the changes between them, which missed our mark. The first figure is 17% in RPBE, 19% in BEEF-vdW and 19% in r²SCAN+rVV10."], "members": [{"member": "5.5 on each nm²", "note": "The shallow state has one of the film's atoms 1.5 Å off its site, so its energy includes that rearrangement. The shallow state isn't the lowest that was found. A structure with one of the film's atoms moved by over 1.5 Å lies 0.78 eV lower, in rev-vdW-DF2 on the structures' mesh, and such structures weren't sought for themselves. The deep state isn't the lowest that was found. A structure with one of the film's atoms moved by over 1.5 Å lies 2.08 eV lower, in rev-vdW-DF2 on the structures' mesh, and such structures weren't sought for themselves.", "rev-vdW-DF2": 6.45, "RPBE": 6.46, "BEEF-vdW": 6.26, "r²SCAN+rVV10": 6.41}, {"member": "9.6 on each nm²", "note": "The shallow state isn't the lowest that was found. A structure with one of the film's atoms moved by over 1.5 Å lies 1.45 eV lower, in rev-vdW-DF2 on the structures' mesh, and such structures weren't sought for themselves. The top before the deep state has a minimum on its outer side that lies 0.21 eV under that side's state, so the barrier from there is that much higher.", "rev-vdW-DF2": 6.0, "RPBE": 5.95, "BEEF-vdW": 5.84, "r²SCAN+rVV10": 6.0}], "agreement": {"margin": 0.05, "all methods": {"on_each_member's_sign": {"agree": 2, "disagree": 0}, "on_each_pair's_order": {"agree": 1, "disagree": 0}}, "RPBE against rev-vdW-DF2": {"on_each_member's_sign": {"agree": 2, "disagree": 0}, "on_each_pair's_order": {"agree": 1, "disagree": 0}, "mean_difference": -0.02, "mean_absolute_difference_as_percent_of_the_mean_size": 0.5, "mean_absolute_difference_in_changes_between_members_as_percent_of_their_mean_size": 13.3}, "BEEF-vdW against rev-vdW-DF2": {"on_each_member's_sign": {"agree": 2, "disagree": 0}, "on_each_pair's_order": {"agree": 1, "disagree": 0}, "mean_difference": -0.175, "mean_absolute_difference_as_percent_of_the_mean_size": 2.8, "mean_absolute_difference_in_changes_between_members_as_percent_of_their_mean_size": 6.7}, "r²SCAN+rVV10 against rev-vdW-DF2": {"on_each_member's_sign": {"agree": 2, "disagree": 0}, "on_each_pair's_order": {"agree": 1, "disagree": 0}, "mean_difference": -0.02, "mean_absolute_difference_as_percent_of_the_mean_size": 0.3, "mean_absolute_difference_in_changes_between_members_as_percent_of_their_mean_size": 8.9}}}]}